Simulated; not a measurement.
{"formula": "RuSi", "space_group": "Pm-3m", "property": "relaxed structure and formation energy", "method": {"name": "r²SCAN", "program": "dft", "known_error": "On alloys and other crystals with few anions or none in our tests, it missed measured formation enthalpies by 0.05 eV per atom and volumes by 1.5% on average."}, "notes": ["A learned potential took the relaxation's first steps, and DFT finished it. No distortion of lower symmetry was looked for, except any that an order of spins or orbitals brings, so the crystal may be unstable against one.", "The hull is built from a list of measured and predicted phases of these elements, in the same method. Most of those were relaxed by a learned potential and then loosely by DFT, which in a few left the potential's cell as it was.", "In our tests the cohesive energies of 22 transition metals missed by 0.4 eV per atom on average, and a compound carries its elements' errors in proportion.", "The states at the Fermi level are averaged over about 0.1 eV.", "The formation energy is relative to hcp Ru and diamond Si.", "A real form can lie above another if it is made at high pressure or temperature. DFT can also misrank two forms, as r²SCAN puts rutile above anatase, and hcp Co above bcc."], "values": {"formation_energy_eV_per_atom": -0.65, "energy_above_hull_meV_per_atom": 10, "cohesive_energy_eV_per_atom": 6.13, "band_gap_eV": 0.0, "states_at_fermi_level_per_eV_per_atom": 0.12, "unenhanced_sommerfeld_coefficient_mJ_per_K2_per_mol_of_atoms": 0.28, "density_g_per_cm3": 8.67, "volume_Å3_per_atom": 12.36, "magnetic_order": "none", "dimensions_of_bonding": 3, "is_polar": false, "nearest_neighbours_Å": {"Ru–Si": 2.52}, "neighbours": {"Ru": "8 Si at 2.52 Å and 6 Ru at 2.91 Å", "Si": "8 Ru at 2.52 Å and 6 Si at 2.91 Å"}, "lowest_mixture_of_other_formulas": [{"formula": "Ru4Si3", "space_group": "Pnma", "share_of_atoms": 0.583, "formation_energy_eV_per_atom": -0.555, "structure_is_from": "the Materials Project"}, {"formula": "Ru2Si3", "space_group": "Pbcn", "share_of_atoms": 0.417, "formation_energy_eV_per_atom": -0.623, "structure_is_from": "the Materials Project"}], "energy_above_that_mixture_meV_per_atom": -66}, "measured": ["Measured on RuSi (P213): band gap 0.31 eV (activated resistivity).", "Measured on RuSi (P213): band gap 0.26 eV (electrical transport).", "Measured: density 8.5 g/cm³ (β, B2).", "Measured on RuSi (phase not stated): formation enthalpy -84.098 kJ/mol.", "Measured on RuSi (phase not stated): formation enthalpy -84.5 kJ/mol (298 K).", "Measured on RuSi (phase not stated): formation enthalpy -15.9 kcal/mol (298 K)."], "structure": {"cell": {"a": 2.913}, "sites": [["Ru", "1a", 0, 0, 0], ["Si", "1b", 0.5, 0.5, 0.5]], "relaxed_in": "r²SCAN", "before_relaxation": {"source": "a calculated one from the Materials Project", "space_group": "Pm-3m", "cell": {"a": 2.916}, "sites": [["Ru", "1a", 0, 0, 0], ["Si", "1b", 0.5, 0.5, 0.5]]}}, "notes_on_the_results": {"notes": ["The crystal lies 10 meV per atom above another structure of this formula, one from the Materials Project in space group P2_13. That structure has a formation energy of −0.660 eV per atom and 13.0 Å³ per atom, and is listed with 8 atoms in its primitive cell. On its own mesh of k-points, that structure's gap is 0.3 eV in r²SCAN (a full calculation, which looks between those k-points, may find it up to 1 eV narrower, or closed). The Materials Project or the COD lists a sample in that space group.", "The relaxed crystal is itself among the listed phases, one from the Materials Project, and the Materials Project or the COD lists a sample in its space group.", "No lower state came from starting with parallel spins.", "Its electrons could fill whole bands, but these overlap the next by at least 1.32 eV."]}, "run_times": {"relaxation_and_ground_state": ["r²SCAN single point, 4 runs (2 atoms): from 2 s (500 k-points, spin-polarised) to 5 s (2,000 k-points, spin-polarised, light settings) on 4 vCPUs, summing to 14 s.", "r²SCAN relaxation, 2 runs (2 atoms): 9 s (8,788 k-points, 3 steps) and 10 s (3,456 k-points, 4 steps) on 4 vCPUs (Intel Xeon).", "r²SCAN single point with band energies (2 atoms, 2,048 k-points, bands at 288 k-points): 4 s on 4 vCPUs (Intel Xeon).", "Together these used 2.5 vCPU-minutes."]}}